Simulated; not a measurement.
{"formula": "RuC4O4I2", "space_group": "C2/c", "property": "effective masses", "method": {"name": "r²SCAN+rVV10 without spin–orbit coupling or phonons, as the bare bands' conductivity masses, averaged over each edge's carriers at 300 K", "program": "The DFT code and BoltzTraP2 26.3.1"}, "notes": ["A carrier's mass is the harmonic mean over directions.", "The distance to the next band is the least at one k-point, among the states within 0.1 eV of the edge.", "Spin–orbit coupling on its heavy atoms can change the masses markedly.", "Coordinates of k are in the reciprocal axes of the conventional cell.", "The remaining notes are on the crystal's structure and ground state.", "In a crystal of molecules, the gap in r²SCAN+rVV10 was typically 35 to 45% narrower than by G₀W₀ in our tests.", "With spin–orbit coupling a gap in r²SCAN+rVV10 is usually too narrow, so it needn't be nearer the real one than the gap without."], "values": {"electron_mass_mₑ": 3.1, "electron_masses_by_direction_mₑ": {"at 8° from [10−1]": 1.8, "along b": 3.5, "at 21° from the normal to the bc plane": 9.3}, "electron_density_of_states_mass_mₑ": 4.8, "effective_density_of_conduction_states_at_300_K_per_cm3": 2.6e+20, "conduction_bottom_at": "near k = (0.4, 0, 0.17)", "distance_to_the_next_conduction_band_eV": 0.08, "hole_mass_mₑ": 5.9, "hole_masses_by_direction_mₑ": {"at 7° from [10−1]": 2.2, "at 24° from [101]": 26, "along b": 44}, "hole_density_of_states_mass_mₑ": 12, "effective_density_of_valence_states_at_300_K_per_cm3": 1.1e+21, "valence_top_at": "near k = (0.31, 0.06, −0.22)", "distance_to_the_next_valence_band_eV": 0.0}, "structure": {"cell": {"a": 7.074, "b": 10.823, "c": 12.433, "beta": 93.05}, "sites": [["Ru", "4e", 0, 0.0067, 0.25], ["C", "8f", 0.1168, 0.1243, 0.1602], ["C", "8f", 0.2272, -0.0113, 0.3473], ["O", "8f", 0.1422, 0.5273, 0.5981], ["O", "8f", 0.1879, 0.1916, 0.1053], ["I", "8f", 0.1654, 0.1692, 0.6241]], "relaxed_in": "r²SCAN+rVV10", "starting_structure": "a calculated one from the Materials Project"}, "ground_state": {"method": "r²SCAN+rVV10", "program": "dft", "energy_above_hull_meV_per_atom": 133, "magnetic_order": "none"}, "notes_on_the_results": {"on_the_method": {"known_error": "We have no test on crystals of molecules or on bands as narrow as its electrons' and holes', whose masses depend strongly on the functional, and whose real carriers often hop as small polarons."}}, "run_times": {"this_property": ["r²SCAN+rVV10 single point with band energies, 6 runs (22 atoms, 24 k-points): from 6 s (bands at 39 k-points) to 1.9 min (bands at 265 k-points) on 16 vCPUs, summing to 3.2 min.", "r²SCAN+rVV10 single point with band energies (22 atoms, 24 k-points, bands at 2 k-points): 19 s on 4 vCPUs (Intel Xeon).", "BoltzTraP2, band interpolation and Boltzmann transport (22 atoms, 10 bands, 646 irreducible k-points): 26 s on 4 vCPUs (AMD EPYC).", "Together these used 55 vCPU-minutes."]}}